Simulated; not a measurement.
{"formula": "Ni5SiSb", "space_group": "P4/mmm", "property": "orbital make-up of the electronic states", "method": {"name": "r²SCAN, with Löwdin's projections of the states", "program": "our DFT code", "known_error": "In our tests on 61 crystals, our DFT code and VASP agreed within 0.05 eV on a centre and 1 point on a share nine times in ten, but another choice of orbitals often changes a share by 10 to 60% of itself, and typically moves a centre by 0.1 eV, or by 0.3 for an early metal's d and 0.7 for a metal's p."}, "notes": ["Our DFT code projects the states on free atoms' orbitals, made orthogonal by Löwdin's method, and our own script averages over energy, so counts and shares are approximate.", "A shell's centre is the mean energy of the middle 80% of its filled states, over all its element's atoms, and its marks are the means around their 10% and 90% points. Its count includes its share of the bonds, so a formally empty shell has one too.", "Energies are from the Fermi level, and states are counted down to −12 eV, or −17 for Si 3p, Sb 5s and Sb 5p. A shell may have gaps between its marks, so its centre is a mean and needn't be a level. Weight in a distant band can pull a mark far out, and the centre too.", "Densities of states are of both spins, and are converged to about 5%, except beside narrow peaks and in dips. Those at the Fermi level are averaged over about 0.1 eV, so beside a steep edge they take in its tail.", "The rest of the states lies in shells that aren't named, such as most elements' outer s, or in no orbital, as between the atoms. Most metals' empty p shells aren't projected on, so their neighbours' counts and shares take in part of that weight.", "These states are calculated without spin–orbit coupling, which would split Sb 5p."], "structure": {"cell": {"a": 3.714, "c": 6.265}, "sites": [["Ni", "1a", 0, 0, 0], ["Ni", "4i", 0, 0.5, 0.2908], ["Si", "1b", 0, 0, 0.5], ["Sb", "1c", 0.5, 0.5, 0]], "relaxed_in": "r²SCAN", "starting_structure": "a calculated one from the Alexandria database"}, "values": {"filled_shells": {"Ni 3d": {"electrons_per_atom": 8.9, "centre_eV": -2.17, "lower_mark_eV": -4.1, "upper_mark_eV": -1.0}, "Si 3p": {"electrons_per_atom": 3.2, "centre_eV": -4.5, "lower_mark_eV": -6.7, "upper_mark_eV": -1.7}, "Sb 5s": {"electrons_per_atom": 1.6, "centre_eV": -11.16, "lower_mark_eV": -12.7, "upper_mark_eV": -5.5}, "Sb 5p": {"electrons_per_atom": 3.6, "centre_eV": -5.35, "lower_mark_eV": -7.4, "upper_mark_eV": -2.3}}, "states_at_the_fermi_level_per_eV_per_atom": 0.45, "mean_states_per_eV_per_atom_in_ranges_from_the_fermi_level": {"−1.5 to 0 eV": 1.35, "−0.3 to 0 eV": 0.36, "0 to 0.3 eV": 0.56, "0 to 1.5 eV": 0.42}, "shares_at_the_fermi_level_percent": {"Ni 3d": 73, "Sb 5p": 15, "Si 3p": 3, "Sb 5s": 1, "the rest": 9}, "states_at_the_fermi_level_per_eV_per_atom_of_its_element": {"Ni 3d": 0.46, "Si 3p": 0.11, "Sb 5s": 0.026, "Sb 5p": 0.47}}, "ground_state": {"method": "r²SCAN", "program": "our DFT code", "energy_above_hull_meV_per_atom": 60, "magnetic_order": "none"}, "notes_on_the_results": {"notes": ["Within 1.5 eV of the Fermi level the density of states, per eV and atom and averaged over about 0.1 eV, is highest (3.45) at −1.45 eV. It stays above half of that from −2.28 to −1.12 eV, which reaches beyond those 1.5 eV. Within 1.5 eV of the Fermi level it is lowest (0.21) at −0.40 eV."]}, "run_times": {"this_property": ["Our DFT code, r²SCAN single point with density of states (7 atoms, 600 k-points, 3,564-point k-mesh for the density of states): 41 s on 4 vCPUs (AMD EPYC)."]}}